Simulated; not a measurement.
{"material": "amorphous Zr₅₆Cu₃₇Al₇", "family": "amorphous metals", "design": {"base": "Zr", "second": "Cu", "second_percent": 37, "third": "Al", "third_percent": 7, "fourth": null, "fourth_percent": 0}, "nominal_atomic_percent": {"Al": 7.0, "Cu": 37.0, "Zr": 56.0}, "method": "One cell of this glass, which learned potentials quenched from the melt and DFT then relaxed. One cell's values scatter about the glass's. So fast a quench leaves more disorder than a real glass has, and the composition may really crystallise or unmix. VASP then calculated the cells in r²SCAN at one k-point, without spin. A cell counts as relaxed if no force is over 0.15 eV/Å. For the moduli, our DFT code relaxed the atoms of this cell further, to a tolerance of 0.01 eV/Å, in r²SCAN at one k-point, at VASP's volume and with spin treated as in VASP. No atom moved by more than 0.03 Å. Our DFT code then relaxed the atoms again under each of six strains, at ±1%. A cell gives no moduli if an atom then moves by over 0.15 Å. One k-point is coarse for a metal, so a finer mesh could move the moduli either way. The moduli are Voigt's averages, an upper bound. Neighbours are counted within the mean of their solid-angle shells, and their means are over the atoms. The mean bond length averages each kind of bond's median. The formation energy is from the elements' crystals and molecules, whose runs had their own cutoff and k-meshes, with no correction.", "check_against_measurements": {"summary": "Against measurements on amorphous metals, this method's mean error, and its root-mean-square error in a change, were: density 3% high and 9% (31 cases); Young's modulus 9% low and 17% (58 cases, and 2 with no value). Over amorphous materials of all sorts, they were 1% high and 2% for 50 bond lengths, and 1% high and 13% for 53 coordination numbers. No formation energy or thermal conductivity was compared. Magnetisations were compared almost only for alloys rich in Fe, Co and Ni. The spins start parallel, so a dilute alloy can keep a moment here and really be no ferromagnet, as Co₄₅Y₅₅ did, with 0.12 T. Moduli for which DFT relaxed the atoms under strain, as here, weren't compared with measurements. In those that were, a learned potential proposed how the atoms shift, which relaxes them less fully, and so gives stiffer values. So this record's method is probably further below measured moduli, on average, than that comparison shows.", "properties": {"density": {"bar": "missed, with an error in a change of 9%, against a bar of 5.5% and 80% for predicting no change", "least_change_taken_as_resolved": "10%"}, "Young's modulus": {"bar": "unchecked", "least_change_taken_as_resolved": "22%"}}}, "atoms_in_the_cell": {"Al": 7, "Cu": 37, "Zr": 56}, "density_g_per_cm3": 6.897, "youngs_modulus_gpa": 71.958, "mean_coordination": 12.12, "mean_bond_length_angstrom": 2.954, "formation_energy_ev_per_atom": -0.083, "bulk_modulus_gpa": 110.902, "shear_modulus_gpa": 25.85, "failures": [], "structure_from_the_learned_potential": {"cubic_cell_side_angstrom": 12.257, "positions_angstrom": {"Al": [[3.885, 2.913, 9.204], [7.628, 5.422, 4.165], [11.049, 7.516, 5.858], [0.534, 0.503, 3.236], [6.148, 11.737, 11.35], [3.344, 7.209, 9.673], [2.09, 2.963, 3.984]], "Cu": [[2.598, 9.029, 5.741], [11.198, 4.263, 1.147], [9.792, 11.211, 2.622], [1.096, 9.263, 11.741], [11.148, 9.867, 8.725], [6.113, 2.909, 3.562], [10.664, 9.458, 4.27], [2.073, 10.778, 3.678], [10.412, 7.453, 8.357], [3.865, 4.138, 6.829], [1.772, 0.149, 7.45], [1.271, 4.772, 11.95], [2.687, 9.732, 1.487], [2.285, 0.655, 5.039], [4.5, 6.732, 2.303], [5.871, 7.002, 4.848], [9.691, 4.839, 5.472], [5.044, 8.897, 1.098], [10.51, 2.499, 6.597], [3.257, 7.241, 4.233], [4.663, 11.359, 0.973], [11.452, 2.938, 8.959], [8.379, 1.055, 2.906], [6.286, 4.582, 6.155], [0.088, 1.121, 5.626], [3.63, 9.429, 8.111], [9.614, 10.802, 0.223], [8.505, 8.776, 8.983], [8.453, 0.674, 11.998], [8.13, 10.161, 4.146], [9.608, 1.477, 9.658], [4.231, 2.156, 4.975], [0.943, 7.08, 10.535], [8.739, 7.801, 4.674], [11.681, 2.695, 11.448], [3.629, 4.728, 11.01], [6.395, 5.055, 2.029]], "Zr": [[11.958, 6.99, 0.863], [1.485, 5.342, 2.655], [1.714, 2.688, 6.936], [1.938, 11.883, 12.25], [10.636, 1.121, 1.348], [1.382, 10.509, 9.361], [5.646, 1.948, 7.109], [6.374, 9.35, 6.007], [11.332, 5.059, 7.439], [8.857, 6.197, 0.503], [1.829, 4.949, 8.881], [8.205, 0.459, 7.201], [9.121, 3.283, 11.479], [11.466, 12.025, 11.001], [10.587, 8.518, 10.936], [3.613, 0.771, 2.692], [10.609, 6.084, 3.348], [4.057, 9.64, 11.079], [3.954, 1.71, 11.884], [4.537, 9.682, 3.536], [0.856, 8.198, 3.595], [9.698, 8.688, 1.835], [7.001, 7.787, 2.557], [6.737, 1.762, 9.875], [8.789, 11.212, 9.937], [3.924, 3.99, 1.464], [8.742, 3.616, 2.228], [7.263, 11.005, 1.696], [6.367, 1.708, 1.194], [10.043, 0.081, 4.843], [1.165, 2.518, 1.179], [6.004, 8.161, 8.996], [0.883, 7.813, 7.898], [2.66, 7.166, 0.386], [8.181, 2.712, 5.205], [9.466, 9.814, 6.734], [8.014, 6.612, 6.923], [1.344, 1.714, 9.966], [7.422, 8.913, 11.757], [6.173, 11.126, 8.497], [11.469, 3.099, 3.991], [12.18, 10.366, 1.665], [3.827, 0.032, 9.43], [4.372, 4.812, 4.306], [5.604, 5.118, 8.739], [8.191, 6.143, 10.007], [3.955, 11.323, 6.221], [6.32, 4.078, 11.665], [11.286, 0.24, 7.908], [8.493, 3.665, 8.176], [5.515, 6.689, 11.808], [3.925, 6.974, 6.824], [1.223, 5.607, 5.535], [6.406, 0.072, 4.539], [11.203, 5.282, 10.516], [0.434, 10.611, 5.81]]}}, "structure_relaxed_by_dft": {"cubic_cell_side_angstrom": 12.257, "positions_angstrom": {"Al": [[3.953, 2.977, 9.234], [7.615, 5.387, 4.15], [11.061, 7.517, 5.857], [0.503, 0.512, 3.301], [6.147, 11.611, 11.274], [3.399, 7.197, 9.678], [2.072, 2.943, 4.032]], "Cu": [[2.523, 8.916, 5.689], [11.207, 4.322, 1.141], [9.76, 11.207, 2.618], [1.135, 9.337, 11.814], [11.173, 9.887, 8.644], [6.073, 2.699, 3.475], [10.643, 9.447, 4.26], [2.079, 10.767, 3.728], [10.389, 7.508, 8.336], [3.86, 4.184, 6.865], [1.769, 0.178, 7.524], [1.342, 4.812, 12.037], [2.674, 9.792, 1.528], [2.256, 0.627, 5.106], [4.598, 6.648, 2.348], [5.824, 6.98, 4.726], [9.699, 4.798, 5.465], [5.065, 8.869, 1.093], [10.494, 2.514, 6.645], [3.176, 7.068, 4.182], [4.68, 11.328, 1.02], [11.425, 2.935, 9.048], [8.303, 1.032, 2.882], [6.276, 4.648, 6.185], [0.063, 1.173, 5.663], [3.541, 9.427, 8.177], [9.638, 10.788, 0.205], [8.492, 8.78, 8.963], [8.472, 0.676, 11.987], [8.103, 10.12, 4.12], [9.542, 1.453, 9.536], [4.232, 2.033, 4.972], [1.09, 7.154, 10.591], [8.734, 7.786, 4.643], [11.714, 2.757, 11.528], [3.602, 4.744, 11.01], [6.403, 4.95, 1.988]], "Zr": [[12.06, 7.156, 0.888], [1.472, 5.325, 2.658], [1.718, 2.71, 7.009], [1.844, 11.986, 0.061], [10.61, 1.144, 1.37], [1.346, 10.624, 9.464], [5.66, 2.014, 7.091], [6.341, 9.28, 5.992], [11.194, 5.099, 7.553], [8.917, 6.17, 0.398], [1.818, 5.008, 8.768], [8.258, 0.535, 7.154], [9.155, 3.304, 11.326], [11.422, 12.156, 10.975], [10.745, 8.577, 10.905], [3.577, 0.705, 2.716], [10.573, 6.074, 3.342], [3.944, 9.681, 11.12], [4.036, 1.531, 11.822], [4.51, 9.489, 3.565], [0.777, 8.172, 3.66], [9.736, 8.687, 1.802], [7.096, 7.692, 2.453], [6.753, 1.68, 9.877], [8.782, 11.138, 9.996], [3.915, 3.956, 1.398], [8.738, 3.614, 2.174], [7.237, 10.972, 1.672], [6.364, 1.728, 1.043], [10.055, 0.071, 4.841], [1.12, 2.522, 1.275], [5.953, 8.349, 9.051], [0.881, 7.827, 7.966], [2.732, 7.194, 0.508], [8.15, 2.695, 5.15], [9.386, 9.839, 6.701], [7.976, 6.646, 6.877], [1.433, 1.878, 10.071], [7.453, 8.874, 11.778], [6.232, 11.217, 8.344], [11.47, 3.112, 3.984], [12.19, 10.43, 1.725], [3.875, 0.079, 9.337], [4.447, 4.679, 4.304], [5.595, 5.269, 8.767], [8.29, 6.18, 9.933], [3.893, 11.196, 6.222], [6.369, 4.089, 11.571], [11.293, 0.2, 7.917], [8.391, 3.698, 8.127], [5.522, 6.687, 11.792], [3.982, 6.977, 6.767], [1.154, 5.576, 5.595], [6.359, 12.235, 4.61], [11.346, 5.38, 10.587], [0.441, 10.602, 5.868]]}}, "run_times": ["tight r²SCAN relaxation in our DFT code, 6 runs (100 atoms): 45 to 145 s each on 16 vCPUs (AMD EPYC, Intel Xeon).", "r²SCAN relaxations in our DFT code at a strain of each sign, 23 runs (100 atoms): 78 to 258 s each on 16 vCPUs (AMD EPYC, Intel Xeon)."]}